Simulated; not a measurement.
{"material": "amorphous SiO₂/largely crystalline HfO₂ with an oxide layer of 75% In and 25% Ca", "family": "dipole layers between amorphous silica and largely crystalline hafnia", "design": {"dopant": "Ca", "codopant": "In", "share": 75}, "added_cations_1e14_per_cm2": {"Ca": 1.81, "In": 5.44}, "method": "Learned potentials made this structure. NEP89 quenched the two films, and PET-MAD relaxed them, and then, with every mass set to 25 u, melted the middle of the stack at 5000 K, held it at 3200 K for 4.5 ps, cooled it to 1400 K in 9 ps and then to 100 K, and relaxed it. r²SCAN at 500 eV (PAW, Γ point, dipole correction) then relaxed it for up to 12 steps, towards 0.12 eV/Å. Atoms tagged 0 stayed where the potentials put them, and those tagged 2 moved as one body. The undoped stacks' and crystalline oxides' values were calculated beforehand in the DFT code, with the same PAW files. A threshold shift is the vacuum step of a blank, which is the same stack with a layer of HfO₂, less this stack's.", "check_against_measurements": "This method missed its check: for six elements, differences between mean shifts were 0.32 V off, where 0.25 was allowed and predicting no change gives 0.44. That supports a large change's direction, and not its size. The other quantities are unchecked. No measured shift was compared for Ca. No measured shift was compared for In.", "limits": "There is no silicon channel, gate metal or fixed charge, and the layer was put at the interface by hand. The potentials have no explicit long-range electrostatics. PET-MAD's energies favour large dipoles more than r²SCAN's do, so it probably exaggerates differences between layers. The slab's free faces can set its gap. The melt's height is fixed by an assumed volume for each oxide, which the added thickness mostly repeats.", "note": "This is one small glass. Its step scatters from glass to glass by 0.6 to 1.2 V, depending on the layer, so only the mean of many is a prediction. A state's shares are as the DFT code divides it among the atoms, and another division would give other shares.", "zero_of_the_shifts": "The blank only adds HfO₂ to HfO₂, which should shift nothing, yet its vacuum step lies 0.26 ± 0.05 V from that of the stack with no layer, for an unknown cause. So the zero of these shifts is unsure by about that much, and those from the blank were mostly more negative than the measured ones.", "threshold_shift_of_all_cells_V": {"mean": -0.485, "standard_error": 0.079, "cells": 127, "mean_from_the_stack_with_no_layer": -0.219}, "r2SCAN": {"vacuum_step_hafnia_less_silica_eV": -0.928, "slab_gap_eV": 3.121, "highest_filled_state_shares": {"O": 0.96, "Si": 0.0, "Hf": 0.04, "In": 0.0, "Ca": 0.0}, "lowest_empty_state_shares": {"O": 0.55, "Si": 0.03, "Hf": 0.04, "In": 0.37, "Ca": 0.01}, "threshold_shift_V": -1.075, "largest_force_left_eV_per_angstrom": 0.592, "dopants": {"Ca": {"effective_coordination_number": 5.56, "oxygen_bond_angstrom": 2.356, "share_of_its_oxygens_on_Si": 0.67, "share_of_its_oxygens_on_Hf": 0.44}, "In": {"effective_coordination_number": 4.61, "oxygen_bond_angstrom": 2.15, "share_of_its_oxygens_on_Si": 0.4, "share_of_its_oxygens_on_Hf": 0.6}}, "Si_O_Si_bridges": 42, "oxygens_on_one_Si": 12, "O_O_bonds": 0}, "structure_from_the_learned_potentials": {"cell_angstrom": [10.5, 10.5, 30.0], "elements": "O O Si O Si Si Si O O O O Si O O O O O O O Si O Si O Si O Si Si O O Si O Si O O O O O Si O O Si O Si Si O O Si O O O O Si Si O O O Si O Si O O O O O O O O Si O Si Si O Hf O O Hf O Hf O O Hf O Hf O O O O O Hf Hf O O Hf O O O O Hf O O Hf O O O O O O O Hf Hf O O O O Hf O Hf O Hf Hf O O Hf Hf Hf O O Hf O O Hf O Hf O O O O Hf O Hf O O O O In O O O In O O O In Ca O O O In O In Ca O In", "tags": "0111000110110110100101010110110110111100010001011111101100011000100111012211111112222121122112112121121111221221212222211222112122222111221121211111111111111111111", "positions_angstrom": [[1.367, 3.552, 9.481], [0.803, 4.028, 11.842], [7.065, 4.621, 9.913], [5.692, 2.136, 11.094], [2.68, 0.043, 7.686], [1.785, 3.06, 7.985], [7.221, 2.867, 6.37], [4.307, 8.818, 13.484], [0.572, 9.418, 12.768], [1.906, 1.447, 7.918], [6.44, 9.448, 11.971], [2.48, 6.833, 11.521], [5.672, 4.278, 9.073], [0.911, 7.263, 11.328], [7.684, 0.156, 16.786], [3.459, 10.0, 9.032], [4.753, 3.173, 13.465], [0.466, 3.497, 7.06], [2.461, 7.602, 9.012], [5.676, 3.464, 14.775], [6.526, 1.433, 5.969], [0.027, 4.132, 13.23], [8.234, 2.994, 7.722], [7.724, 9.739, 11.0], [9.153, 5.465, 6.992], [3.755, 7.439, 14.118], [7.299, 2.188, 11.239], [6.089, 9.77, 7.203], [8.107, 0.792, 11.387], [5.414, 9.89, 13.178], [8.081, 5.749, 9.31], [0.159, 8.739, 11.363], [6.788, 5.075, 11.498], [5.876, 3.805, 6.583], [9.654, 9.202, 18.683], [8.978, 8.767, 11.311], [2.807, 6.66, 13.083], [2.083, 3.918, 10.899], [10.291, 7.312, 8.305], [7.688, 7.738, 7.78], [4.943, 3.433, 7.894], [10.312, 0.531, 15.226], [8.811, 6.591, 8.113], [9.366, 3.856, 6.84], [3.839, 0.305, 6.538], [3.583, 8.007, 11.093], [5.399, 0.698, 6.935], [3.159, 2.771, 11.408], [7.577, 2.846, 12.712], [4.986, 6.609, 14.614], [2.782, 5.385, 10.825], [7.533, 4.497, 12.837], [6.504, 9.724, 16.171], [5.242, 8.067, 8.993], [7.87, 3.214, 10.159], [0.786, 4.972, 14.328], [3.756, 8.474, 9.564], [8.5, 3.417, 5.45], [6.584, 8.789, 8.37], [4.529, 0.7, 12.788], [9.076, 4.9, 12.972], [1.533, 9.385, 7.39], [3.312, 3.668, 7.683], [7.314, 9.8, 9.419], [6.387, 10.106, 14.51], [0.505, 9.265, 9.782], [5.182, 1.82, 8.125], [0.312, 2.098, 15.288], [6.726, 4.721, 14.25], [4.475, 2.208, 12.19], [1.046, 8.33, 8.568], [10.242, 7.502, 15.623], [8.35, 9.712, 23.015], [4.852, 0.647, 24.542], [6.772, 6.722, 18.927], [10.186, 2.684, 20.351], [2.525, 7.18, 18.648], [5.028, 5.558, 19.087], [8.363, 1.688, 20.662], [4.831, 9.476, 20.891], [8.374, 5.472, 19.288], [10.097, 5.579, 22.734], [1.346, 4.46, 23.019], [3.1, 0.324, 22.731], [3.098, 5.571, 22.724], [3.264, 9.597, 18.916], [10.1, 0.329, 22.723], [4.668, 6.642, 17.384], [1.296, 5.477, 19.159], [6.6, 7.047, 24.116], [1.348, 0.646, 24.544], [3.238, 4.444, 18.92], [4.915, 0.32, 19.159], [1.345, 3.088, 24.493], [10.018, 4.157, 19.011], [10.058, 6.673, 18.763], [4.845, 3.089, 24.497], [3.355, 8.362, 17.193], [3.098, 3.045, 22.537], [5.002, 9.715, 16.851], [6.609, 2.854, 20.449], [8.347, 5.899, 24.55], [1.856, 2.229, 15.693], [1.406, 4.139, 20.812], [1.282, 6.88, 20.749], [1.24, 9.443, 20.711], [10.098, 8.302, 22.536], [6.599, 8.3, 22.533], [6.571, 8.09, 20.454], [10.1, 7.049, 24.122], [4.849, 5.898, 24.539], [4.719, 6.978, 20.445], [10.1, 3.053, 22.536], [8.247, 4.217, 20.903], [3.1, 7.044, 24.112], [3.099, 8.297, 22.528], [10.1, 1.796, 24.117], [6.601, 0.328, 22.726], [6.6, 1.794, 24.121], [3.182, 2.868, 20.313], [1.496, 1.683, 20.158], [8.35, 0.646, 24.543], [1.349, 9.711, 23.015], [3.099, 1.794, 24.121], [10.098, 8.056, 20.432], [4.938, 4.219, 20.839], [8.348, 8.341, 24.489], [2.951, 8.18, 20.43], [4.848, 8.339, 24.486], [8.351, 3.088, 24.491], [4.848, 4.456, 23.018], [6.6, 5.575, 22.727], [8.349, 4.463, 23.021], [3.586, 1.872, 18.432], [6.669, 4.186, 18.814], [8.365, 9.475, 20.89], [1.351, 8.339, 24.488], [4.85, 9.71, 23.015], [4.843, 1.656, 20.682], [8.255, 0.207, 19.208], [1.351, 5.898, 24.545], [1.464, 4.934, 17.193], [6.594, 3.049, 22.54], [9.902, 1.339, 18.702], [2.98, 3.428, 16.908], [8.284, 5.688, 16.919], [6.682, 2.324, 15.246], [7.146, 8.2, 16.21], [0.828, 9.161, 14.911], [4.851, 4.028, 16.056], [8.402, 6.931, 20.744], [6.557, 9.48, 19.028], [6.301, 6.24, 16.093], [7.788, 2.651, 17.135], [10.35, 2.567, 13.728], [9.762, 3.039, 16.131], [1.644, 9.548, 16.945], [9.015, 7.933, 17.153], [2.726, 7.986, 15.283], [10.274, 5.265, 16.05], [8.309, 1.107, 14.206], [6.63, 1.524, 18.824], [1.202, 0.143, 18.669]]}, "structure_after_r2SCAN": {"cell_angstrom": [10.5, 10.5, 30.0], "elements": "O O Si O Si Si Si O O O O Si O O O O O O O Si O Si O Si O Si Si O O Si O Si O O O O O Si O O Si O Si Si O O Si O O O O Si Si O O O Si O Si O O O O O O O O Si O Si Si O Hf O O Hf O Hf O O Hf O Hf O O O O O Hf Hf O O Hf O O O O Hf O O Hf O O O O O O O Hf Hf O O O O Hf O Hf O Hf Hf O O Hf Hf Hf O O Hf O O Hf O Hf O O O O Hf O Hf O O O O In O O O In O O O In Ca O O O In O In Ca O In", "tags": "0111000110110110100101010110110110111100010001011111101100011000100111012211111112222121122112112121121111221221212222211222112122222111221121211111111111111111111", "positions_angstrom": [[1.367, 3.552, 9.481], [0.73, 4.244, 11.826], [7.049, 4.651, 9.923], [5.625, 2.28, 11.021], [2.68, 0.043, 7.686], [1.785, 3.06, 7.985], [7.221, 2.867, 6.37], [4.073, 9.088, 13.374], [0.604, 9.589, 12.64], [1.906, 1.447, 7.918], [6.349, 9.517, 11.963], [2.465, 6.877, 11.545], [5.672, 4.278, 9.073], [0.89, 7.322, 11.385], [7.398, 0.544, 16.735], [3.459, 10.0, 9.032], [4.546, 3.444, 13.283], [0.466, 3.497, 7.06], [2.461, 7.602, 9.012], [5.284, 3.796, 14.687], [6.526, 1.433, 5.969], [-0.025, 4.28, 13.238], [8.234, 2.994, 7.722], [7.667, 9.795, 11.021], [9.153, 5.465, 6.992], [3.664, 7.7, 14.083], [7.226, 2.256, 11.258], [6.089, 9.77, 7.203], [8.008, 0.857, 11.37], [5.307, 10.032, 13.137], [8.081, 5.749, 9.31], [0.125, 8.794, 11.335], [6.726, 5.147, 11.474], [5.876, 3.805, 6.583], [9.481, 9.916, 18.621], [8.944, 8.837, 11.329], [2.834, 6.74, 13.103], [2.01, 3.998, 10.894], [10.291, 7.312, 8.305], [7.688, 7.738, 7.78], [4.943, 3.433, 7.894], [9.998, 0.667, 15.147], [8.811, 6.591, 8.113], [9.366, 3.856, 6.84], [3.839, 0.305, 6.538], [3.577, 8.025, 11.088], [5.399, 0.698, 6.935], [3.036, 2.795, 11.335], [7.412, 2.913, 12.754], [5.034, 7.114, 14.559], [2.758, 5.44, 10.831], [7.386, 4.576, 12.861], [6.282, 9.985, 16.183], [5.242, 8.067, 8.993], [7.876, 3.269, 10.206], [0.614, 5.204, 14.36], [3.756, 8.474, 9.564], [8.5, 3.417, 5.45], [6.584, 8.789, 8.37], [4.538, 0.909, 12.78], [8.945, 4.922, 13.035], [1.533, 9.385, 7.39], [3.312, 3.668, 7.683], [7.314, 9.8, 9.419], [6.232, 10.249, 14.497], [0.505, 9.265, 9.782], [5.182, 1.82, 8.125], [-0.048, 2.24, 15.282], [6.48, 4.91, 14.176], [4.396, 2.363, 12.101], [1.046, 8.33, 8.568], [9.893, 7.828, 15.386], [7.952, 10.272, 22.896], [4.454, 1.208, 24.423], [6.35, 7.245, 18.822], [9.795, 3.238, 20.227], [2.299, 7.596, 18.596], [4.576, 6.122, 19.043], [7.973, 2.258, 20.526], [4.401, 10.058, 20.761], [7.988, 6.048, 19.145], [9.699, 6.14, 22.614], [0.947, 5.021, 22.9], [2.702, 0.884, 22.611], [2.7, 6.132, 22.605], [2.874, 10.121, 18.712], [9.702, 0.89, 22.603], [4.336, 7.034, 17.223], [0.908, 6.006, 19.054], [6.202, 7.608, 23.996], [0.95, 1.206, 24.424], [2.826, 4.921, 18.804], [4.528, 0.86, 19.079], [0.947, 3.648, 24.374], [9.642, 4.748, 18.932], [9.682, 7.287, 18.552], [4.447, 3.65, 24.378], [3.072, 8.744, 17.089], [2.699, 3.606, 22.418], [4.737, 9.97, 16.706], [6.209, 3.419, 20.334], [7.949, 6.46, 24.43], [1.27, 2.38, 16.21], [1.023, 4.68, 20.704], [0.869, 7.428, 20.586], [0.915, 9.986, 20.722], [9.7, 8.863, 22.417], [6.201, 8.861, 22.413], [6.22, 8.634, 20.334], [9.701, 7.61, 24.002], [4.451, 6.459, 24.419], [4.362, 7.568, 20.38], [9.702, 3.614, 22.416], [7.828, 4.798, 20.767], [2.702, 7.605, 23.992], [2.701, 8.858, 22.409], [9.702, 2.356, 23.998], [6.203, 0.889, 22.606], [6.202, 2.354, 24.001], [2.772, 3.394, 20.228], [1.089, 2.232, 19.952], [7.952, 1.207, 24.424], [0.951, 10.272, 22.895], [2.701, 2.355, 24.002], [9.758, 8.673, 20.325], [4.51, 4.774, 20.736], [7.95, 8.902, 24.369], [2.556, 8.781, 20.323], [4.45, 8.9, 24.367], [7.953, 3.648, 24.371], [4.45, 5.017, 22.899], [6.202, 6.136, 22.608], [7.951, 5.024, 22.901], [3.177, 2.345, 18.328], [6.213, 4.747, 18.722], [7.999, 10.051, 20.752], [0.953, 8.9, 24.368], [4.452, 10.271, 22.895], [4.452, 2.218, 20.579], [7.895, 0.788, 19.075], [0.953, 6.459, 24.425], [1.028, 5.375, 17.094], [6.196, 3.61, 22.42], [9.481, 1.994, 18.517], [2.56, 3.908, 16.827], [7.926, 5.74, 16.845], [6.156, 2.643, 15.347], [7.076, 8.555, 16.368], [0.681, 9.382, 14.69], [4.296, 4.442, 15.787], [8.055, 7.518, 20.573], [6.184, 10.039, 18.935], [6.132, 6.67, 16.164], [7.381, 3.361, 17.09], [10.547, 2.71, 13.71], [9.208, 3.161, 15.783], [1.248, 9.804, 16.752], [9.121, 8.753, 16.994], [2.546, 8.211, 15.186], [9.871, 5.679, 15.89], [7.868, 1.44, 14.536], [6.236, 2.076, 18.702], [0.934, 0.935, 18.182]]}, "run_times": ["melt and quench of 2 cells with the learned potential PET-MAD, 64 runs (163 atoms): 2,152 to 5,158 s each on 4 vCPUs (AMD EPYC, Intel Xeon).", "r²SCAN relaxation, 127 runs (163 atoms): 127 to 1,056 s each on 16 vCPUs (AMD EPYC, Intel Xeon).", "HSE06 single point, 4 runs (163 atoms): 449 to 488 s each on 16 vCPUs (AMD EPYC)."]}